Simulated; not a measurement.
{"subject": "Segregation of H as an interstitial to the Σ3 (112)[1-10] symmetric tilt boundary of RuAl (CsCl type)", "series": ["Guests as interstitials at the Σ3 (112)[1-10] symmetric tilt boundary of RuAl (CsCl type), in which the guest changes", "H as an interstitial at the grain boundaries of RuAl (CsCl type), in which the boundary changes"], "method": "Plane-wave PAW r²SCAN, at a cutoff of 510 eV, with no spin–orbit coupling, zero-point energy or entropy. The periodic cell has 176 sites and one guest for every 0.87 nm² of the boundary, 9.9 Å from its images. Its size is fixed, and its second boundary, whose atoms are held, is 13.5 Å away. The learned potential PET-MAD proposed forms at the boundary from 63 starts. r²SCAN relaxed 8 of those forms, mostly the likeliest to be lowest. The perfect crystal, in a cell of 128 sites, was searched likewise. Throughout, the perfect crystal included, the guest is an added atom. It may prefer another sort of site, which isn't compared here. A guest beside a vacancy wasn't tried, and a large one may lie lower there. Relaxations ran to 0.015 eV/Å, looser than the program's default, on 4 k-points with a Gaussian smearing of 0.25 eV. Each energy is a single point on 24 k-points, at a smearing of 0.15 eV, with a search for lower electronic states, extrapolated to no smearing. In those the program solves a few k-points and interpolates to the rest, which isn't its default, and the search's trials take a coarser mesh. The other cells' meshes are about as dense. The other methods are such single points on r²SCAN's lowest structures, scaled to their own volume of RuAl: PBEsol (480 eV, lengths × 0.9975) and RPBE (480 eV, lengths × 1.0131). Neighbours are an element's atoms up to 1.25 times as far as its nearest. A segregation energy is a form's energy less that of the guest's lowest form in the perfect crystal, so a negative one means that the boundary binds it. Whether the guest would dissolve or precipitate isn't tested.", "known_errors": "In our tests on 6 cases in conducting compounds, twice the area moved the lowest segregation energy by 0.03 eV on average (3% of the mean size, and at most 0.05 eV), and the change in the work of separation by 0.02 eV on average (2% of the mean size, and at most 0.03 eV). Harder searches on other potentials found a form over 0.05 eV lower, in the bulk or at the boundary, in 1 of 20 random cases, and on the faces in 1 of 20. The wider cells were of NiAl, RuAl and TiN, the searches were in those, ZrN and TaN, and neither had a silicide or an antisite. An added guest in a conducting compound has many forms. ", "lab_check": "Too few measurements could be compared to pass or fail our segregation energies in conducting compounds. Against the only one, a loosely measured free energy in NiAl, r²SCAN bound the guest too strongly, by 438% of the measured size.", "clean_boundary": {"method": "r²SCAN", "crystal": "CsCl type", "sigma": 3, "disorientation_deg": 60.0, "energy_J_m2": 0.633, "excess_volume_A": 0.14, "work_of_separation_J_m2": 4.86, "roomiest_hole_radius_A": 1.87, "roomiest_hole_radius_in_the_bulk_A": 1.67, "repeat_in_coincidence_cells": 1, "found_by": "A search of 1,492 trials on interatomic potentials, ranked by the learned PET-MAD, varied the grains' slide, the boundary's number of atoms and its repeat, at the crystal's composition. r²SCAN relaxed the lowest candidates, and this is the lowest of those that ended soundly, or the simplest that ties with it."}, "doubts": ["Some of these results are doubtful; see the notes after them."], "in_the_perfect_crystal": [{"form": "interstitial", "r²SCAN": {"nearest_site_of_the_clean_cell_A": 1.62, "guest_to_neighbours_A": {"Ru": [1.67, 1.67], "Al": [1.84, 1.84]}, "guest_Voronoi_volume_A3": 7.5, "largest_move_of_the_host_A": 0.12, "guest_Bader_charge_e": -0.55}}], "at_the_boundary": [{"form": "interstitial, on the plane", "such_places_per_nm2": 9.18, "r²SCAN": {"nearest_site_of_the_clean_cell_A": 1.77, "guest_to_neighbours_A": {"Ru": [1.8, 1.83, 1.83], "Al": [2.03, 2.03]}, "guest_Voronoi_volume_A3": 7.8, "largest_move_of_the_host_A": 0.07, "guest_Bader_charge_e": -0.45, "segregation_energy_eV": -0.28}}, {"form": "interstitial, on the plane", "such_places_per_nm2": 4.59, "r²SCAN": {"nearest_site_of_the_clean_cell_A": 1.64, "guest_to_neighbours_A": {"Ru": [1.73, 1.73], "Al": [2.1, 2.1, 2.11, 2.12]}, "guest_Voronoi_volume_A3": 7.7, "largest_move_of_the_host_A": 0.09, "guest_Bader_charge_e": -0.51, "segregation_energy_eV": -0.25}}, {"form": "interstitial, 1.3 Å from the plane", "such_places_per_nm2": 18.35, "r²SCAN": {"nearest_site_of_the_clean_cell_A": 1.58, "guest_to_neighbours_A": {"Ru": [1.68, 1.7], "Al": [1.83, 1.84]}, "guest_Voronoi_volume_A3": 8.0, "largest_move_of_the_host_A": 0.14, "guest_Bader_charge_e": -0.57, "segregation_energy_eV": 0.02}}, {"form": "interstitial, 3.6 Å from the plane", "such_places_per_nm2": 18.35, "r²SCAN": {"nearest_site_of_the_clean_cell_A": 1.61, "guest_to_neighbours_A": {"Ru": [1.67, 1.67], "Al": [1.86, 1.86]}, "guest_Voronoi_volume_A3": 7.5, "largest_move_of_the_host_A": 0.12, "guest_Bader_charge_e": -0.55, "segregation_energy_eV": 0.03}}, {"form": "interstitial, 0.9 Å from the plane", "such_places_per_nm2": 18.35, "r²SCAN": {"nearest_site_of_the_clean_cell_A": 1.65, "guest_to_neighbours_A": {"Ru": [1.68, 1.72], "Al": [1.83, 1.83]}, "guest_Voronoi_volume_A3": 7.9, "largest_move_of_the_host_A": 0.17, "guest_Bader_charge_e": -0.61, "segregation_energy_eV": 0.03}}, {"form": "interstitial, 1.6 Å from the plane", "such_places_per_nm2": 18.35, "r²SCAN": {"nearest_site_of_the_clean_cell_A": 1.62, "guest_to_neighbours_A": {"Ru": [1.68, 1.69], "Al": [1.85, 1.86]}, "guest_Voronoi_volume_A3": 7.7, "largest_move_of_the_host_A": 0.13, "guest_Bader_charge_e": -0.54, "segregation_energy_eV": 0.05}}], "lowest_form": {"segregation_energy_eV": {"r²SCAN": -0.28, "PBEsol": -0.35, "RPBE": -0.29}, "agreement": "The methods agree on the sign. In r²SCAN, PBEsol and RPBE the boundary binds the guest. They span 0.07 eV, or 20% of the largest."}, "cohesion": {"method": "The cell is parted at the weakest cut that was found for the clean boundary (others may be as weak) by 13 Å of vacuum, with a dipole correction, and relaxed. The change in the work of separation is the guest's energy on the faces less that in its lowest form at the boundary (Rice and Wang's measure), so a positive one strengthens it and a negative one embrittles it. This is ideal brittle parting, with no plasticity, and it matters only as far as the guest gathers there. r²SCAN relaxed 5 of the potential's forms on the faces.", "lab_check": "Too few measurements could be compared to pass or fail our changes to cohesion in conducting compounds. r²SCAN had the right sign for 0 of 2 guests that mechanical tests find to strengthen NiAl's boundaries, or for 2 of 2 with the guest left where the cut finds it. No other compound was checked.", "doubts": ["Some of these results are doubtful; see the notes after them."], "with_the_guest_in_its_lowest_form_on_or_just_under_either_face": {"form": "added, 1.2 Å beyond the outermost plane of a face that ends in Al and Ru", "r²SCAN": {"guest_to_neighbours_A": {"Ru": [1.7], "Al": [1.83]}, "largest_move_of_the_host_A": 0.1, "guest_Bader_charge_e": -0.51, "change_in_work_function_eV": 0.12, "segregation_energy_eV": -1.04}, "change_in_work_of_separation_eV_per_guest": {"r²SCAN": -0.75, "PBEsol": -0.6, "RPBE": -0.68}, "at_this_coverage": {"r²SCAN": {"J_m2": -0.14, "percent_of_the_clean_work": -2.8}}, "agreement": "The methods agree on the sign. In r²SCAN, PBEsol and RPBE it lowers the work of separation of the boundary. They span 0.15 eV, or 20% of the largest."}, "with_the_guest_left_where_that_cut_finds_it": "the same form", "notes_on_the_results": {"doubts": ["In r²SCAN, on the faces, the cell without the guest is magnetic, which may be an artefact."]}}, "structure": {"about": "The lowest form at the boundary, relaxed in r²SCAN, in Å, from the guest outwards. The boundary is normal to z.", "cell": [[8.437, 5.167, 0.0], [-8.437, 5.167, 0.0], [0.0, 0.0, 27.069]], "atoms": "H 0.00 0.00 0.00; Ru 1.74 0.43 0.00; Ru -0.38 -1.21 -1.33; Ru -0.38 -1.20 1.33; Al -0.38 1.41 -1.41; Al -0.38 1.41 1.41; Ru -2.48 0.45 0.00; Al 1.71 -2.18 0.00; Al 1.74 -0.32 -2.52; Al 1.74 -0.32 2.53; Al -2.45 -2.16 0.00; Al 1.73 3.00 0.00; Al -2.48 -0.32 -2.52; Al -2.48 -0.32 2.52; Ru 1.74 2.27 -2.46; Ru 1.75 2.27 2.46; Ru -0.37 0.49 -3.76; Ru -0.37 0.50 3.76; Al -2.48 3.00 0.00; Al -0.37 -3.79 1.36; Al -0.37 -3.79 -1.36; Ru -2.49 2.27 -2.47; Ru -2.49 2.28 2.47; Ru 1.75 -2.90 2.46; Ru 1.75 -2.91 -2.46; Ru -0.37 3.98 -1.26; Ru -0.37 3.98 1.26; Ru 3.84 -1.19 1.26; Ru 3.84 -1.19 -1.26; Al 3.85 1.37 -1.36; Al 3.85 1.37 1.37; Al -0.37 -2.10 -3.76; Al -0.37 -2.10 3.76; Ru -2.48 -2.90 2.46; Ru -2.49 -2.90 -2.46; Al -0.37 3.07 -3.75; Al -0.37 3.07 3.75; Ru -4.58 -1.20 -1.26; Ru -4.59 -1.19 1.26; Al -4.59 1.37 -1.36; Al -4.59 1.37 1.36; Ru 1.74 -1.22 -4.94; Ru 1.74 -1.22 4.94; Ru 3.85 0.49 -3.74; Ru 3.85 0.49 3.74; Al 1.74 1.37 -4.93; Al 1.74 1.38 4.93; Ru -2.48 -1.22 -4.94; Ru -2.48 -1.21 4.94; Al -2.48 1.38 -4.93; Al -2.48 1.38 4.93; Al 3.85 -2.10 -3.75; Al 3.85 -2.10 3.75; Ru -4.59 0.49 -3.74; Ru -4.59 0.49 3.74; Ru 5.96 0.44 0.00; Ru -0.37 -4.67 3.74; Ru -0.37 -4.68 -3.74; Al -0.37 -0.38 -6.18; Al -0.37 -0.38 6.18; Al -4.59 -2.10 3.75; Al -4.59 -2.10 -3.75; Al 1.74 -3.79 4.93; Al 1.74 -3.79 -4.92; Al 5.95 -0.32 2.52; Al 5.96 -0.32 -2.52; Ru 1.74 3.95 -4.93; Ru 1.74 3.95 4.94; Ru -0.37 2.21 -6.17; Ru -0.37 2.21 6.18; Ru -6.70 0.43 0.00; Ru -0.37 -2.96 -6.17; Ru -0.37 -2.96 6.18; Al -6.69 -0.32 -2.52; Al -6.70 -0.32 2.52; Al 3.85 -0.38 -6.17; Al 3.85 -0.38 6.18; Ru 1.74 0.51 -7.37; Ru 1.74 0.51 7.37; Ru 3.85 2.21 -6.17; Ru 3.85 2.21 6.17; Al -4.59 -0.38 -6.17; Al -4.59 -0.38 6.18; Ru -2.48 0.51 -7.37; Ru -2.48 0.51 7.37; Al -0.37 4.79 -6.17; Al -0.37 4.79 6.18; Ru 5.96 -1.22 -4.93; Ru 5.96 -1.21 4.94; Al 1.74 -2.07 -7.37; Al 5.96 1.37 -4.92; Al 1.74 -2.07 7.37; Al 5.96 1.38 4.93; Ru -4.59 2.20 -6.17; Ru -4.59 2.21 6.17; Al -2.48 -2.07 -7.37; Al -2.48 -2.07 7.37; Al 1.74 3.10 -7.37; Al 1.74 3.10 7.37; Al -2.48 3.10 -7.37; Al -2.48 3.10 7.37; Ru -0.37 -1.23 -8.61; Ru -0.37 -1.23 8.61; Al -0.37 1.34 -8.62; Al -0.37 1.34 8.62; Al -0.37 -3.82 -8.62; Al -0.37 -3.82 8.62; Ru -0.37 3.93 -8.61; Ru -0.37 3.93 8.61; Ru 5.96 0.51 -7.37; Ru 5.96 0.51 7.37; Ru 3.85 -1.23 -8.61; Ru 3.85 -1.23 8.61; Al 3.85 1.34 -8.62; Al 3.85 1.34 8.62; Ru -4.59 -1.23 -8.61; Ru -4.59 -1.23 8.61; Al -4.59 1.34 -8.62; Al -4.59 1.34 8.62; Al 1.74 -0.35 -9.79; Al 1.74 -0.35 9.79; Ru -6.70 0.51 -7.37; Ru -6.70 0.51 7.37; Al -2.48 -0.35 -9.79; Al -2.48 -0.35 9.79; Ru 1.74 2.23 -9.80; Ru 1.74 2.22 9.80; Ru -2.48 2.23 -9.80; Ru -2.48 2.22 9.80; Ru 1.74 -2.94 -9.80; Ru 1.74 -2.94 9.80; Ru -2.48 -2.94 -9.80; Ru -2.48 -2.94 9.80; Ru -0.37 0.45 -11.08; Ru -0.37 0.45 11.08; Al -0.37 -2.13 -11.02; Al -0.37 -2.13 11.02; Al -0.37 3.04 -11.02; Al -0.37 3.04 11.02; Al 5.96 -0.35 -9.79; Al 5.95 -0.35 9.79; Ru 3.85 0.45 -11.08; Ru 3.85 0.45 11.08; Al 3.85 -2.13 -11.02; Al 3.85 -2.13 11.02; Al -6.70 -0.35 -9.79; Al -6.70 -0.35 9.79; Ru -4.59 0.45 -11.08; Ru -4.59 0.45 11.08; Ru -0.37 -4.72 -11.08; Ru -0.37 -4.72 11.08; Al -4.59 -2.13 -11.02; Al -4.59 -2.13 11.02; Al 1.74 1.34 -12.17; Al 1.74 1.34 12.17; Ru 1.74 -1.26 -12.28; Ru 1.74 -1.26 12.28; Al -2.48 1.34 -12.17; Al -2.48 1.34 12.17; Ru -2.48 -1.26 -12.28; Ru -2.48 -1.26 12.28; Al 1.74 -3.82 -12.17; Al 1.74 -3.82 12.17; Ru 1.74 3.91 -12.28; Ru 1.74 3.91 12.28; Al -0.37 -0.27 -13.53; Al 5.96 1.34 -12.17; Al 5.96 1.34 12.17; Ru 5.96 -1.26 -12.28; Ru 5.96 -1.26 12.28; Ru -0.37 2.29 -13.53; Ru -0.37 -2.88 -13.53; Al 3.85 -0.28 -13.53; Ru 3.85 2.29 -13.53; Al -4.59 -0.28 -13.53; Al -0.37 4.89 -13.53; Ru -4.59 2.29 -13.53"}, "notes_on_the_results": {"doubts": ["In r²SCAN, at the boundary, the cell without the guest is magnetic, which may be an artefact."]}, "run_times": ["relaxations with the learned potential PET-MAD, which propose the guest's sites, 3 runs (128 to 176 atoms): 80 to 257 s each on 16 vCPUs (AMD EPYC).", "r²SCAN relaxation, 13 runs (128 to 177 atoms): 104 to 384 s each on 8 vCPUs (AMD EPYC).", "r²SCAN single point, with a search for lower electronic states, in the DFT code, 7 runs (128 to 177 atoms): 37 to 130 s each on one H200.", "r²SCAN single point, with a search for lower electronic states, in the DFT code, 5 runs (129 to 177 atoms): 34 to 121 s each on one H100.", "PBEsol stresses of the perfect crystal, for its lattice, in the DFT code (2 atoms): 5 s on 16 vCPUs (AMD EPYC).", "PBEsol single point, with a search for lower electronic states, in the DFT code, 6 runs (128 to 177 atoms): 20 to 29 s each on one H200.", "RPBE stresses of the perfect crystal, for its lattice, in the DFT code (2 atoms): 5 s on 16 vCPUs (AMD EPYC).", "RPBE single point, with a search for lower electronic states, in the DFT code, 2 runs (128 to 129 atoms): 24 s each on one H100.", "RPBE single point, with a search for lower electronic states, in the DFT code, 4 runs (176 to 177 atoms): 27 to 39 s each on one H200.", "r²SCAN relaxation, 2 runs (176 to 177 atoms): 28 to 41 s each on one H100.", "r²SCAN relaxation, 5 runs (176 to 177 atoms): 27 to 37 s each on one H200."]}